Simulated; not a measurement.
{"formula": "MnAl2AsO8", "space_group": "Cmmm", "property": "phonon spectrum", "method": {"name": "harmonic phonons by finite displacements in r²SCAN+U", "program": "The DFT code for the forces and phonopy 4.13 for the interpolation, with our own scripts for the force constants and sums", "known_error": "In our tests on crystals that r²SCAN makes magnetic metals, the highest optical frequency at Γ, without any longitudinal shift, was typically 4% from the measured one and at worst 19% (12 crystals), but it gave a stable ferromagnet (hcp Co) a large imaginary mode in two programs."}, "notes": ["The force constants are from frozen waves at 6 distinct wavevectors, on a superlattice that is at least 8 Å across.", "The electrons are smeared by 0.15 eV, which weakens any anomaly that comes from the Fermi surface.", "On a superlattice under 10 Å across the displacements may be off by 5% or more, since it has few of the long waves on which they rest.", "The sums over the modes are given whether or not the crystal survives to each temperature, and leave out anharmonicity, thermal expansion, the electrons' part and the spins' part.", "The k-points can move a metal's low modes far: in our tests a denser mesh raised one by half in one metal, and made a large imaginary one real in another.", "An instability that the Fermi surface causes between the calculated wavevectors could be missed, as could a weak one to a uniform strain.", "The Debye temperature is that of a Debye spectrum with the same mean frequency, and can lie far from the usual one, which rests on the sound waves.", "The dispersion's lines are in the reciprocal axes of the conventional cell, and run from Γ up to the wave that doubles the primitive cell. A point with * is interpolated, which is least sure for the lowest branches, and can make a real mode imaginary. On a superlattice under 10 Å across, a low mode with * can be off by half or more, as one was in our test of HfVGe.", "Wavevectors q are in the reciprocal axes of the conventional cell.", "The remaining notes are on the crystal's structure and ground state.", "r²SCAN+U can choose the wrong magnetic order, or give one to a crystal that really has none."], "caution": "Some of these results are doubtful; see the notes after them.", "structure": {"cell": {"a": 6.084, "b": 6.273, "c": 5.696}, "sites": [["Mn", "2a", 0, 0, 0], ["Al", "4l", 0, 0.5, 0.2516], ["As", "2d", 0, 0, 0.5], ["O", "4g", 0.3046, 0, 0], ["O", "4h", 0.2989, 0, 0.5], ["O", "8n", 0, 0.1927, 0.2572]], "relaxed_in": "r²SCAN+U (U = 1.7 eV on Mn)", "starting_structure": "a calculated one from the Alexandria database"}, "values": {"has_imaginary_modes": false, "highest_frequency_cm-1": 807, "optical_frequencies_at_gamma_cm-1": [191, 230, 262, 266, 293, 322, 352, 365, 367, 370, 371, 377, 380, 391, 430, 491, 496, 499, 511, 520, 564, 572, 573, 574, 612, 628, 629, 641, 657, 663, 716, 749, 807], "frequencies_at_zone_boundary_cm-1": {"q = (1, 0, 0)": [140, 164, 166, 200, 242, 250, 260, 289, 314, 315, 339, 341, 359, 370, 392, 400, 417, 431, 445, 494, 500, 524, 526, 555, 565, 566, 575, 605, 624, 647, 653, 653, 720, 749, 749, 781], "q = (0, 0, 1/2)": [143, 152, 158, 176, 262, 265, 267, 305, 322, 326, 339, 349, 366, 370, 383, 384, 386, 415, 441, 479, 504, 527, 565, 568, 569, 588, 598, 603, 608, 634, 642, 655, 663, 693, 773, 799], "q = (1/2, 1/2, 0)": [159, 190, 210, 231, 232, 240, 257, 265, 314, 324, 341, 350, 355, 366, 370, 378, 430, 442, 450, 484, 501, 529, 530, 540, 546, 568, 584, 610, 615, 621, 653, 662, 727, 753, 758, 778], "q = (1, 0, 1/2)": [188, 191, 197, 208, 275, 284, 289, 302, 315, 320, 330, 330, 364, 367, 389, 390, 392, 396, 401, 445, 522, 544, 562, 567, 569, 581, 603, 608, 620, 624, 624, 643, 729, 741, 752, 780], "q = (1/2, 1/2, 1/2)": [203, 212, 220, 227, 236, 254, 280, 286, 329, 332, 337, 339, 349, 375, 380, 381, 403, 424, 426, 432, 501, 533, 541, 552, 568, 573, 578, 587, 618, 646, 652, 657, 740, 744, 754, 774]}, "dispersion_cm-1": {"(ζ, 0, 0)": {"ζ = 0": [0, 0, 0, 191, 230, 262, 266, 293, 322, 352, 365, 367, 370, 371, 377, 380, 391, 430, 491, 496, 499, 511, 520, 564, 572, 573, 574, 612, 628, 629, 641, 657, 663, 716, 749, 807], "ζ = 1/2*": [107, 143, 215, 226, 240, 243, 259, 291, 303, 335, 337, 355, 357, 367, 377, 402, 413, 434, 457, 481, 499, 516, 523, 546, 574, 581, 592, 595, 619, 640, 641, 650, 723, 737, 758, 786], "ζ = 1": [140, 164, 166, 200, 242, 250, 260, 289, 314, 315, 339, 341, 359, 370, 392, 400, 417, 431, 445, 494, 500, 524, 526, 555, 565, 566, 575, 605, 624, 647, 653, 653, 720, 749, 749, 781]}, "(0, ζ, 0)": {"ζ = 0": [0, 0, 0, 191, 230, 262, 266, 293, 322, 352, 365, 367, 370, 371, 377, 380, 391, 430, 491, 496, 499, 511, 520, 564, 572, 573, 574, 612, 628, 629, 641, 657, 663, 716, 749, 807], "ζ = 1/2*": [98, 124, 207, 226, 244, 253, 257, 271, 289, 289, 342, 352, 363, 372, 395, 398, 410, 439, 467, 493, 500, 509, 529, 539, 561, 565, 587, 610, 628, 633, 642, 652, 717, 726, 755, 795], "ζ = 1": [140, 164, 166, 200, 242, 250, 260, 289, 314, 315, 339, 341, 359, 370, 392, 400, 417, 431, 445, 494, 500, 524, 526, 555, 565, 566, 575, 605, 624, 647, 653, 653, 720, 749, 749, 781]}, "(0, 0, ζ)": {"ζ = 0": [0, 0, 0, 191, 230, 262, 266, 293, 322, 352, 365, 367, 370, 371, 377, 380, 391, 430, 491, 496, 499, 511, 520, 564, 572, 573, 574, 612, 628, 629, 641, 657, 663, 716, 749, 807], "ζ = 1/4*": [78, 84, 152, 207, 213, 231, 304, 310, 322, 325, 352, 358, 362, 376, 377, 381, 391, 422, 468, 487, 513, 517, 524, 565, 568, 587, 590, 615, 622, 624, 641, 656, 663, 703, 762, 804], "ζ = 1/2": [143, 152, 158, 176, 262, 265, 267, 305, 322, 326, 339, 349, 366, 370, 383, 384, 386, 415, 441, 479, 504, 527, 565, 568, 569, 588, 598, 603, 608, 634, 642, 655, 663, 693, 773, 799]}}, "density_of_states": {"bin_width_cm-1": 50, "percent_of_modes": [0, 0, 2, 5, 8, 8, 9, 13, 7, 4, 9, 11, 11, 3, 5, 5, 0]}, "mean_frequency_cm-1": 454, "mean_frequency_by_element_cm-1": {"Mn": 325, "Al": 381, "As": 281, "O": 510}, "debye_temperature_of_the_mean_frequency_K": 871, "widest_gap_cm-1": 0, "zero_point_energy_meV_per_atom": 84.4, "vibrational_free_energy_meV_per_atom": {"50 K": 84, "100 K": 84, "200 K": 80, "298 K": 70, "600 K": 8, "1000 K": -128}, "vibrational_entropy_J_per_K_mol_atoms": {"50 K": 0.2, "100 K": 1.5, "200 K": 6.7, "298 K": 12.4, "600 K": 26.4, "1000 K": 38.3}, "isochoric_heat_capacity_J_per_K_mol_atoms": {"50 K": 0.6, "100 K": 3.9, "200 K": 11.8, "298 K": 16.8, "600 K": 22.4, "1000 K": 24.0}, "isochoric_specific_heat_at_298_K_J_per_g_K": 0.648, "mean_on_site_force_constant_N_per_m": {"Mn": 402, "Al": 258, "As": 423, "O": 271}, "rms_displacement_along_one_axis_at_298_K_Å": {"Mn": 0.05, "Al": 0.058, "As": 0.049, "O": 0.062}, "rms_displacement_along_one_axis_at_0_K_Å": {"Mn": 0.034, "Al": 0.043, "As": 0.031, "O": 0.049}, "rms_displacement_by_axis_at_298_K_Å": {"Mn": {"a": 0.05, "b": 0.054, "c": 0.045}, "Al": {"a": 0.058, "b": 0.064, "c": 0.051}, "As": {"a": 0.049, "b": 0.052, "c": 0.044}, "O": {"a": 0.063, "b": 0.066, "c": 0.057}}}, "ground_state": {"method": "r²SCAN+U", "program": "dft", "energy_above_hull_meV_per_atom": 67, "magnetic_order": "ferromagnetic", "kind_of_order_is_decided_in_this_method": false}, "notes_on_the_results": {"notes": ["The zone's boundary is listed only where a wave doubles the cell. The softest mode there has 38% of its kinetic energy on As, 27% on O, 23% on Al and 13% on Mn, and moves the atoms mostly along a.", "The spectrum has no gap wider than 6 cm⁻¹.", "It's calculated as a metal, without LO–TO splitting, so if the real crystal has a gap, the top of each band of modes may be too low.", "The forces are those of its calculated ferromagnetic order at 0 K.", "The remaining notes are on the crystal's structure and ground state.", "The magnetic order is undecided, since the lowest states are too close to rank with confidence.", "The ground state's Fermi level lies about 0.7 eV below a gap of about 1.5 eV, with 1 hole between them for every 12 atoms.", "The crystal comes out as a metal with its U, which suits insulators: a U favours moments, and an order of charges or orbitals that would open a gap can be missed."]}, "run_times": {"this_property": ["r²SCAN+U single point, 55 runs (spin-polarised): from 14 s (12 atoms, 576 k-points) to 72 s (24 atoms, 288 k-points) on 16 vCPUs (AMD EPYC), summing to 46 min.", "phonopy, phonon spectrum and thermal properties from given force constants (12 atoms): 3 s on 4 vCPUs (AMD EPYC).", "phonopy, phonon density of states from given force constants (12 atoms): 2 s on 4 vCPUs (AMD EPYC).", "phonopy, phonon dispersion from given force constants (12 atoms): 1 s on 4 vCPUs (AMD EPYC).", "Together these used 12 vCPU-hours."]}}